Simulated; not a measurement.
{"formula": "Mg6AuBi2", "space_group": "P-62m", "property": "orbital make-up of the electronic states", "method": {"name": "r²SCAN, with Löwdin's projections of the states", "program": "our DFT code", "known_error": "In our tests on 61 crystals, our DFT code and VASP agreed within 0.05 eV on a centre and 1 point on a share nine times in ten, but another choice of orbitals often changes a share by 10 to 60% of itself, and typically moves a centre by 0.1 eV, or by 0.3 for an early metal's d and 0.7 for a metal's p."}, "notes": ["Our DFT code projects the states on free atoms' orbitals, made orthogonal by Löwdin's method, and our own script averages over energy, so counts and shares are approximate.", "A shell's centre is the mean energy of the middle 80% of its filled states, over all its element's atoms, and its marks are the means around their 10% and 90% points. Its count includes its share of the bonds, so a formally empty shell has one too.", "Energies are from the Fermi level, and states are counted down to −12 eV, or −17 for Bi 6s and Bi 6p. A shell may have gaps between its marks, so its centre is a mean and needn't be a level. Weight in a distant band can pull a mark far out, and the centre too.", "Densities of states are of both spins, and are converged to about 5%, except beside narrow peaks and in dips. Those at the Fermi level are averaged over about 0.1 eV, so beside a steep edge they take in its tail.", "These states are calculated without spin–orbit coupling, which would split Au 5d and Bi 6p."], "caution": "Some of these results are doubtful; see the notes after them.", "structure": {"cell": {"a": 7.615, "c": 4.187}, "sites": [["Mg", "3f", 0.3662, 0, 0], ["Mg", "3g", 0.7643, 0, 0.5], ["Au", "1a", 0, 0, 0], ["Bi", "2d", "1/3", "2/3", 0.5]], "relaxed_in": "r²SCAN", "starting_structure": "a calculated one from the Alexandria database"}, "values": {"filled_shells": {"Au 5d": {"electrons_per_atom": 9.8, "centre_eV": -5.26, "lower_mark_eV": -5.5, "upper_mark_eV": -4.7}, "Bi 6s": {"electrons_per_atom": 1.9, "centre_eV": -11.17, "lower_mark_eV": -11.6, "upper_mark_eV": -7.7}, "Bi 6p": {"electrons_per_atom": 4.9, "centre_eV": -2.66, "lower_mark_eV": -4.7, "upper_mark_eV": -0.6}}, "states_at_the_fermi_level_per_eV_per_atom": 0.18, "mean_states_per_eV_per_atom_in_ranges_from_the_fermi_level": {"−1.5 to 0 eV": 0.4, "−0.3 to 0 eV": 0.27, "0 to 0.3 eV": 0.13, "0 to 1.5 eV": 0.22}, "shares_at_the_fermi_level_percent": {"Bi 6p": 50, "Au 5d": 1, "the rest": 49}, "states_at_the_fermi_level_per_eV_per_atom_of_its_element": {"Au 5d": 0.01, "Bi 6s": 0.002, "Bi 6p": 0.41}}, "ground_state": {"method": "r²SCAN", "program": "our DFT code", "energy_above_hull_meV_per_atom": 15, "magnetic_order": "none"}, "notes_on_the_results": {"notes": ["Within 1.5 eV of the Fermi level the density of states, per eV and atom and averaged over about 0.1 eV, is highest (0.54) at −0.50 eV. Within 1.5 eV of the Fermi level it is lowest (0.087) at +0.40 eV.", "The rest of the states lies in shells that aren't named, such as most elements' outer s, or in no orbital, as between the atoms. At the Fermi level it is so large that the named shells are a poor description. Most metals' empty p shells aren't projected on, so their neighbours' counts and shares take in part of that weight."]}, "run_times": {"this_property": ["Our DFT code, r²SCAN single point with density of states (9 atoms, 324 k-points, 1,600-point k-mesh for the density of states): 21 s on 16 vCPUs (AMD EPYC)."]}}